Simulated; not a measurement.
{"formula": "Ca2PuO4", "space_group": "Pbam", "property": "relaxed structure and formation energy", "method": {"name": "r²SCAN", "program": "dft", "known_error": "On compounds of Pa to Cm in our tests, with or without rVV10, it missed over 50 measured formation enthalpies by 0.07 to 0.08 eV per atom and 147 volumes by 2.2% on average."}, "notes": ["A learned potential took the relaxation's first steps, and DFT finished it. No distortion of lower symmetry was looked for, except any that an order of spins or orbitals brings, so the crystal may be unstable against one.", "The values with spin–orbit coupling rest on a further run, with no atom moved and the spins started along c. All the others leave it out. With Pa to Cm we haven't tested the coupling's effect on the formation energy against measurement, and it can differ much between functionals and between programs.", "The hull is built from a list of measured and predicted phases of these elements, in the same method. Most of those were relaxed by a learned potential and then loosely by DFT, which in a few left the potential's cell as it was.", "In our tests the cohesive energies of Th to Cm missed by up to 1 eV per atom.", "The density takes Pu's mass number as 244.", "A label such as O1 counts that element's sites, in the structure's order.", "The formation energy is relative to fcc Ca, distorted δ-Pu (not its usual form, antiferromagnetic in r²SCAN, unlike the real metal) and O₂ molecules.", "Our list of phases has no other structure of this formula, so none was compared.", "A partly filled 5f shell has several states in r²SCAN, and a calculation can end in one that is up to 0.1 eV per atom above the lowest, with another gap and another ranking of the magnetic orders.", "The moments on plutonium are the spins alone, without the orbital moment, which opposes the spin and is usually as large or larger. The real moments on plutonium, and their order, may be quite different, or they may vanish.", "Plutonium has no stable isotope, so this crystal is radioactive.", "Its gap is called direct or indirect in the zone of the magnetic cell, which is twice as large as the crystal's primitive cell and folds its bands. r²SCAN puts the filled 5f levels of plutonium too high and the empty ones too low, so the real gap may be much wider than r²SCAN's, as it was by 1.5 to 2 eV in our tests of three dioxides.", "r²SCAN can choose the wrong magnetic order, or give one to a crystal that really has none."], "structure": {"cell": {"a": 5.804, "b": 9.886, "c": 3.488}, "sites": [["Ca", "4g", 0.0617, 0.3213, 0], ["Pu", "2b", 0, 0, 0.5], ["O", "4g", 0.2397, 0.0417, 0], ["O", "4h", 0.1513, 0.7983, 0.5]], "relaxed_in": "r²SCAN", "before_relaxation": {"source": "a calculated one from the Alexandria database", "space_group": "Pbam", "cell": {"a": 5.838, "b": 10.027, "c": 3.48}, "sites": [["Ca", "4g", 0.0622, 0.3214, 0], ["Pu", "2b", 0, 0, 0.5], ["O", "4g", 0.2386, 0.0417, 0], ["O", "4h", 0.1479, 0.8, 0.5]]}}, "values": {"formation_energy_eV_per_atom": -3.338, "energy_above_hull_meV_per_atom": 36, "cohesive_energy_eV_per_atom": 6.02, "band_gap_eV": 1.42, "gap_is_direct": false, "least_direct_gap_eV": 1.43, "density_g_per_cm3": 6.44, "volume_Å3_per_atom": 14.3, "magnetic_order": "antiferromagnetic", "kind_of_order_is_decided_in_this_method": true, "net_moment_μB_per_formula_unit": 0.0, "formation_energy_with_spin_orbit_eV_per_atom": -3.362, "band_gap_with_spin_orbit_eV": 1.36, "dimensions_of_bonding": 3, "is_polar": false, "nearest_neighbours_Å": {"Pu–O": 2.18, "Ca–O": 2.31}, "neighbours": {"Ca": "7 O (6 at 2.31 to 2.46 and 1 at 2.95 Å)", "Pu": "6 O (2 at 2.18 and 4 at 2.27 Å) [PuO₆ octahedron, angles 80 to 100°]", "O1": "2 Pu at 2.27 Å and 3 Ca (1 at 2.31, 1 at 2.46 and 1 at 2.95 Å)", "O2": "1 Pu at 2.18 Å and 4 Ca (2 at 2.42 and 2 at 2.44 Å)"}, "shortest_distances_of_other_pairs_Å": {"Ca–Ca": 3.23, "Pu–Pu": 3.49, "Ca–Pu": 3.55}, "lowest_mixture_of_other_formulas": [{"formula": "CaO", "space_group": "Fm-3m", "share_of_atoms": 0.571, "formation_energy_eV_per_atom": -3.219, "structure_is_from": "the Materials Project"}, {"formula": "PuO2", "space_group": "Fm-3m", "share_of_atoms": 0.429, "formation_energy_eV_per_atom": -3.581, "structure_is_from": "the Materials Project"}], "energy_above_that_mixture_meV_per_atom": 36}, "notes_on_the_results": {"notes": ["Through its 7 O, Ca shares faces with 2 Ca, edges with 3 Ca and 4 Pu, and corners with 6 Ca and 2 Pu. Through its 6 O, Pu shares edges with 8 Ca and 2 Pu, and corners with 4 Ca."]}, "run_times": {"relaxation_and_ground_state": ["The learned potential PET-OMat, first guess at the structure, which DFT may not use (14 atoms): 7 s on 4 vCPUs (AMD EPYC).", "r²SCAN single point, 11 runs (spin-polarised): from 44 s (14 atoms, 64 k-points, light settings) to 4.1 min (28 atoms, 30 k-points, light settings) on 4 vCPUs (Intel Xeon), summing to 17 min.", "r²SCAN single point, 4 runs (spin-polarised): from 26 s to 49 s (both of those: 28 atoms, 96 k-points) on 16 vCPUs, summing to 2.3 min.", "r²SCAN relaxation, 3 runs (spin-polarised): from 56 s (14 atoms, 135 k-points, 6 steps) to 2.3 min (28 atoms, 96 k-points, 4 steps) on 16 vCPUs, summing to 5.2 min.", "r²SCAN single point with band energies, 3 runs (28 atoms, spin-polarised): from 37 s (18 k-points, bands at 12 k-points) to 2.9 min (96 k-points, bands at 54 k-points) on 16 vCPUs (Intel Xeon), summing to 4.5 min.", "r²SCAN+SOC single point with band energies (28 atoms, 18 k-points, bands at 12 k-points): 3.9 min on 16 vCPUs (Intel Xeon).", "Together these used 5.4 vCPU-hours."]}}